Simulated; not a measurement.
{"formula": "CuZn5Ga", "space_group": "C2/c", "property": "relaxed structure and formation energy", "method": {"name": "r²SCAN", "program": "dft", "known_error": "On alloys and other crystals with few anions or none in our tests, it missed measured formation enthalpies by 0.05 eV per atom and volumes by 1.5% on average. Its competing phases and elements may have used any of our builds. Put on one zero, their energies agreed within 0.13 meV per atom in nine of ten, but about one magnetic run in fifty ended in another state."}, "notes": ["A learned potential took the relaxation's first steps, and DFT finished it. No distortion of lower symmetry was looked for, except any that an order of spins or orbitals brings, so the crystal may be unstable against one.", "The hull is built from a list of measured and predicted phases of these elements, in the same method. Most of those were relaxed by a learned potential and then loosely by DFT, which in a few left the potential's cell as it was.", "In our tests the cohesive energies of 22 transition metals missed by 0.4 eV per atom on average, and a compound carries its elements' errors in proportion.", "The states at the Fermi level are averaged over about 0.1 eV.", "A label such as Zn1 counts that element's sites, in the structure's order.", "The formation energy is relative to fcc Cu, hcp Zn and α-Ga.", "Our list of phases has no other structure of this formula, so none was compared."], "values": {"formation_energy_eV_per_atom": 0.027, "energy_above_hull_meV_per_atom": 79, "cohesive_energy_eV_per_atom": 1.99, "band_gap_eV": 0.0, "states_at_fermi_level_per_eV_per_atom": 0.21, "unenhanced_sommerfeld_coefficient_mJ_per_K2_per_mol_of_atoms": 0.48, "density_g_per_cm3": 7.22, "volume_Å3_per_atom": 15.13, "magnetic_order": "none", "dimensions_of_bonding": 3, "is_polar": false, "nearest_neighbours_Å": {"Cu–Zn": 2.48, "Zn–Zn": 2.53, "Ga–Ga": 2.64}, "neighbours": {"Cu": "9 Zn at 2.48 to 2.67 Å and 2 Cu at 2.64 Å", "Zn1": "1 Cu at 2.58 Å, 6 Zn (4 at 2.59 and 2 at 2.64 Å) and 2 Ga at 2.66 Å", "Zn2": "2 Cu at 2.48 and 2.57 Å, 6 Zn at 2.53 to 2.75 Å and 2 Ga at 2.73 and 3.20 Å [1 more Zn at 3.12 Å]", "Zn3": "6 Zn at 2.53 to 2.75 Å, 2 Cu at 2.61 and 2.67 Å and 2 Ga at 2.78 and 3.16 Å", "Ga": "2 Ga at 2.64 Å and 10 Zn (6 at 2.66 to 2.78 and 4 at 3.16 to 3.20 Å)"}, "lowest_mixture_of_other_formulas": [{"formula": "CuZn7", "space_group": "P-6m2", "share_of_atoms": 0.68, "formation_energy_eV_per_atom": -0.048, "structure_is_from": "Alexandria"}, {"formula": "Cu17Zn35", "space_group": "P1", "share_of_atoms": 0.177, "formation_energy_eV_per_atom": -0.115, "structure_is_from": "the Materials Project"}, {"formula": "Ga", "share_of_atoms": 0.143}], "energy_above_that_mixture_meV_per_atom": 79}, "structure": {"cell": {"a": 8.93, "b": 9.905, "c": 5.275, "beta": 114.79}, "sites": [["Cu", "4e", 0, 0.4934, 0.25], ["Zn", "4e", 0, 0.2333, 0.25], ["Zn", "8f", 0.2168, 0.3748, 0.6494], ["Zn", "8f", 0.2239, 0.36, 0.134], ["Ga", "4a", 0, 0, 0]], "relaxed_in": "r²SCAN", "before_relaxation": {"source": "a calculated one from the Alexandria database", "space_group": "C2/c", "cell": {"a": 8.985, "b": 10.045, "c": 5.347, "beta": 112.35}, "sites": [["Cu", "4e", 0, 0.4938, 0.25], ["Zn", "4e", 0, 0.2336, 0.25], ["Zn", "8f", 0.215, 0.3722, 0.6386], ["Zn", "8f", 0.2238, 0.361, 0.1248], ["Ga", "4a", 0, 0, 0]]}}, "notes_on_the_results": {"notes": ["No lower state came from starting with parallel spins."]}, "run_times": {"relaxation_and_ground_state": ["The learned potential PET-MAD, first guess at the structure, which DFT may not use (14 atoms): 12 s on 4 vCPUs (Intel Xeon).", "r²SCAN single point, 2 runs (14 atoms): 20 s (48 k-points, spin-polarised) and 24 s (168 k-points, light settings) on 4 vCPUs (Intel Xeon).", "r²SCAN single point, 3 runs (14 atoms): from 12 s (168 k-points, spin-polarised, light settings) to 27 s (441 k-points) on 16 vCPUs (Intel Xeon), summing to 63 s.", "r²SCAN relaxation, 2 runs (14 atoms): 16 s (175 k-points, 6 steps) and 48 s (441 k-points, 7 steps) on 16 vCPUs (Intel Xeon).", "r²SCAN single point with band energies (14 atoms, 192 k-points, bands at 300 k-points): 41 s on 16 vCPUs (Intel Xeon).", "Together these used 49 vCPU-minutes."]}}